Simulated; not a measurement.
{"formula": "Sr2GaSbO6", "space_group": "Fm-3m", "property": "large polarons", "method": {"name": "r²SCAN, by Fröhlich's model and Feynman's solution of it, from the band masses, the Born charges and the vibrations at Γ", "program": "dft", "known_error": "In our tests on six simple semiconductors and halides, the electrons' coupling lay within 20% of the value that follows from measurements in five (listed by Devreese, arXiv:cond-mat/0004497) and was half of it in CuCl (whose measured phonon we took from memory), and holes, edges of d or f bands and compounds of Pb, Bi or Po weren't tested."}, "notes": ["Spin–orbit coupling is left out. Where an edge is made of the levels of Sb, other than s levels, it can change that carrier's mass severalfold, and the other values change with the mass.", "Masses are in electron masses, at the polar phonons' energy from each band edge, and α is the Fröhlich coupling. The model leaves out short-range forces, which can trap a carrier whatever its α.", "The remaining notes are on the crystal's structure and ground state.", "A real form can lie above another if it is made at high pressure or temperature. DFT can also misrank two forms, as r²SCAN puts rutile above anatase, and hcp Co above bcc.", "The gap in r²SCAN is typically 20 to 30% too narrow, by our tests."], "caution": "Some of these results are doubtful; see the notes after them.", "structure": {"cell": {"a": 7.875}, "sites": [["Sr", "8c", 0.25, 0.25, 0.25], ["Ga", "4a", 0, 0, 0], ["Sb", "4b", 0.5, 0.5, 0.5], ["O", "24e", 0.2501, 0, 0]], "relaxed_in": "r²SCAN", "starting_structure": "a calculated one from the Materials Project"}, "values": {"electron_frohlich_coupling": null, "electron_polaron_binding_meV": null, "electron_polaron_mass_m_e": null, "hole_frohlich_coupling": null, "hole_polaron_binding_meV": null, "hole_polaron_mass_m_e": null, "mean_longitudinal_polar_phonon_meV": null}, "ground_state": {"method": "r²SCAN", "program": "dft", "energy_above_hull_meV_per_atom": 6, "magnetic_order": "none"}, "notes_on_the_results": {"notes": ["A vibration at Γ is imaginary, at 121i cm⁻¹, so the crystal would distort. That vibration's kinetic energy is 100% O.", "ε∞ is 3.93. What follows is for the undistorted crystal, and leaves out any vibration that stays imaginary with the long wave's own field. By the others, 1/ε∞ − 1/ε₀, as a mean over directions, is 0.208. The longitudinal polar modes that screen most lie between 38 and 96 meV. Of all this, only ε∞ counts as a value.", "Electrons, at Γ: the conductivity mass is 0.23, and α uses ⟨√m⟩² = 0.23. Summed over the polar modes, α is 1.53, and with a mean phonon of 61 meV the length √(ħ/2mω) is 16.5 Å. The polaron is bound by 95.0 meV, and its mass is 0.31. None of these numbers for the electrons counts as a value, since the crystal would distort.", "Holes, at Γ: the conductivity mass is 1.7, and α uses ⟨√m⟩² = 1.5, over 3 bands. Summed over the polar modes, α is 3.95, and with a mean phonon of 61 meV the length √(ħ/2mω) is 6.4 Å. The polaron is bound by 254 meV, and its mass is 4.6. The bands' mixing, which is left out, would make the polaron heavier. By direction and band, the masses run from about 0.70 to 11 or more, so one mass stands for them only roughly. None of these numbers for the holes counts as a value, since the crystal would distort.", "The remaining notes are on the crystal's structure and ground state.", "The crystal lies 6 meV per atom above another structure of this formula, one from the Materials Project in space group I4/m."]}, "run_times": {"this_property": ["r²SCAN DFPT Γ-point phonons, permittivity and Born charges with their ground state (10 atoms, 5×5×5 k-mesh, further k-points of its own for the field's response): 19 s on 16 vCPUs (AMD EPYC).", "r²SCAN single point with band energies (10 atoms, 4×4×4 k-mesh, bands at 49 k-points): 10 s on 4 vCPUs (AMD EPYC).", "Together these used 5.7 vCPU-minutes."]}}